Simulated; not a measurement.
{"title": "A matched pair for the selective deposition of HfO₂: HfCl₄, with BuPO₃H₂ as the inhibitor, on oxidised Co and on SiO₂", "precursor": "HfCl₄ [hafnium tetrachloride]", "inhibitor": "BuPO₃H₂ [butylphosphonic acid]", "co-reactant": "H₂O [water]", "series": ["Selective deposition: HfCl₄ [hafnium tetrachloride], after BuPO₃H₂ [butylphosphonic acid], on two surfaces. The first is each member in turn, and the second is amorphous SiO₂ with 4.1 OH per nm²", "Selective deposition: HfCl₄ [hafnium tetrachloride], after each inhibitor, on two surfaces. The first is wurtzite CoO(0001) with 5.7 bridging OH per nm² (a model of cobalt's native oxide), and the second is amorphous SiO₂ with 4.1 OH per nm²"], "method": "Plane-wave PAW DFT, on periodic slabs. Learned potentials quenched any glass and proposed the poses and paths, and r²SCAN+rVV10 refined the lowest, so it gives the structures, bond lengths and charges. The other functionals' energies are single points on those structures, with hybrids only where the slab has a gap. A lower pose or path may exist, and only a few sorts of first reaction were searched. On a layer those were up to three sorts at what is left of the surface, and one attack on the inhibitor.", "known_errors": "Such calculations failed our test of whether they predict a measured selectivity. A kinetic rule, which we fixed beforehand, turned their energies into a call of growth on one surface, on the other, or with no selectivity. It was right for 22 of 50 published cases (44%), where always saying “no selectivity” is right for 25. Of the 25 selective cases it got 6 and had 3 backwards, and it called 9 of the other 25 selective. Where all the functionals agreed it was right for 19 of 38. On 24 further cases it got 11, as does that same guess. This tests the slabs, the energies and that rule together, and says nothing of any one energy's accuracy. The simpler comparisons of rates that are given here weren't tested themselves, and neither they nor the methods' agreement should be read as a forecast of whether or where a film grows. Each surface is one small, ideal patch, which is taken to stay as it is. A rate is that of the most reactive site that was found, however scarce, so a face with few such sites can seem as reactive as one with many. Steps, grain boundaries, dirt, later reactions, the precursor's decomposition in the gas and the growth of nuclei are left out, so a ratio of first steps' rates isn't a film's selectivity. This method's transition states missed our check against measurements: r²SCAN+rVV10 put 18 of 19, mostly of small molecules on silicon and metals, lower against the gas than experiments do, and was off by 0.38 eV on average (76% of their mean size, or 3.7 decades in a rate at 250 °C), and rev-vdW-DF2 by 0.30 eV (59%). A second check judged r²SCAN+rVV10's mean errors by pass marks that we fixed beforehand. Its measurements are mostly of small molecules, and its desorptions mostly of weakly bound ones, near 200 K. The 55 free-energy barriers to desorption from metals were 22% off, mostly too high, which passes, but is no better than guessing one value for all (rev-vdW-DF2 was 30% off, mostly too low, and misses). Without Au and Ag r²SCAN+rVV10's error is 32%, which would miss. The 31 on bare oxides and graphite were 18% off, which passes (rev-vdW-DF2 was 29% off, and misses). The 20 prefactors of desorption were 1.5 decades off, mostly too high, which only just passes, but is no better than guessing one value for all. The 16 free-energy barriers to a first reaction on metals were 26% off, mostly too low, which misses (rev-vdW-DF2 was 26% off, mostly too low, and misses). The 14 free-energy barriers to a layer's decomposition on metals were 51% off, mostly too high, which misses, and is no better than guessing one value for all (rev-vdW-DF2 was 50% off, and misses). The worst was four times too high, in a perfect layer that left its fragments no free site, and 3 more layers gave no value. The 10 chances that a precursor reacts at a collision were 4.2 decades off, too high in 8, which misses, and is no better than guessing one value for all (rev-vdW-DF2 was 4.0 decades off, too high in 8, and misses). About half of those references are our estimates from the dose that saturates a face, whereas the calculation is for its best site. The 12 chances that H₂ or CH₄ reacts at a collision with a metal were 1.6 decades off, too high in 12, which passes (rev-vdW-DF2 was 1.0 decades off, too high in 10, and passes). The 43 full layers' densities were 27% off, which misses. On metals the outcome was right for 42 of 43 molecules that react on heating, and 18 of 27 that leave whole, which misses. Another 5 of its slowest cases hadn't ended. No rate was checked for a precursor of Mo, Ru or Hf, on a native oxide, or for any precursor on a layer. On the cobalt oxide, rev-vdW-DF2 and optB88-vdW nearly close the slab's gap (to 0.1 and 0.2 eV, against 0.9 in r²SCAN+rVV10 and 2.6 in HSE06-D3(BJ)), so their values there deserve less trust. For two layers' loss by heat they put the products 0.4 to 1.1 eV (18 to 36%) below r²SCAN+rVV10's, where HSE06-D3(BJ) put them 0.3 eV above. The SiO₂ slab isn't in its lowest form. The values here count from the slab as it was prepared, unless they say otherwise.", "definitions": "Energies are electronic ones, in eV, with no zero-point term. A binding energy, a top and a reaction energy count from the surface and the molecule apart, and are negative where they lie lower. A reaction's top is its highest saddle, or what stands in for one, and its products may lie higher still. Its barrier is that top above the whole molecule's bound state, as it's given. No barrier was searched between that state and the gas or a path's start, so the desorption barrier is taken as the binding's size. A reaction's values are those of the site where its path was followed, and its product may lie lower at another. A table of the fastest reaction's rates takes each method's own fastest at each temperature. But on a layer each reaction's way in from the gas was followed too, and gives the top where it's the harder step. A layer's loss counts from the intact layer, with any co-reactant apart. It's that of one of the better-held molecules, so a weaker one may go sooner, and the last ones later. A method that has no value for it is given r²SCAN+rVV10's in the fates. Those and the uptakes are a freshly dosed layer's, before any co-reactant. A star marks what is bound to the surface, and ·H a molecule or ligand that has taken up a hydrogen.", "rates": {"about": "Rates are by transition-state theory, from each named method's energies on r²SCAN+rVV10's structures, with a value for each temperature. The spread is the range of the methods' logarithms. rev-vdW-DF2 and optB88-vdW are close kin, so their agreement shows little. Gases are ideal, with their translation, rigid rotation, symmetry number and spin. Calculated vibrations are r²SCAN+rVV10's harmonic ones, of the whole molecule and of the surface's light atoms that it engages. A small imaginary one counts as real, and any under 50 cm⁻¹ is raised to that. Vibrations from the clean face are r²SCAN+rVV10's harmonic ones for the same sort of state without the inhibitor, so they leave out any entropy that crowding takes. Estimated vibrations come from a rule of ours, which turns a gas's rigid motions into soft vibrations and is fitted to calculated ones, so their prefactors are only typical ones. On 919 calculated states, most of them outside that fit, it misses the free energy's thermal part by 12% on average (about 13-fold in a rate at 280 °C), and by far more with bulky ligands, so it's shifted to match a like calculated state where there is one. Every site is taken to cover 0.2 nm², to match the calculated one, to ignore its neighbours and to trap each molecule that strikes it while it's empty. Desorption follows from that by detailed balance. “At once” marks a constant over kT/h, about 10¹³ s⁻¹, where this theory fails and no spread is given. A reaction's rate is how fast an unreacted site is converted for good, if that were its only reaction. A product can fall back until its by-product leaves, or until a further step uses it up, which is assumed to take a second. Only the time that a site spends unreacted is counted, unless a reaction's note says otherwise, so a rate can exceed that step's. A reaction with no barrier, whose product lies below the bound molecule, is taken straight from the gas, with no wait as that molecule, so its rate is an upper limit. A layer's group that leaves as a molecule counts as lost only once it's in the gas. The rate includes the wait for a molecule, so it can't exceed the collisions, and methods that all reach that limit may still differ on the barrier. Tunnelling, other conformers and a weakly bound molecule's free gliding are left out, so the spread isn't the whole error. These are single steps on an ideal face, and not rates of growth.", "celsius": [150, 250, 350], "pressures_Pa": {"precursor": 10, "inhibitor": 100, "co-reactant": 100}}, "surfaces": {"oxidised Co": {"is": "wurtzite CoO(0001) with 5.7 bridging OH per nm² (a model of cobalt's native oxide)", "note": "A real native oxide is disordered, has the metal beneath it, and is closer to Co(OH)₂ and rock-salt CoO, whose Co has six bonds. Wurtzite stands in for those because a rock-salt slab had several orbital states within about 0.1 eV, between which repeated runs differed. No Hubbard U is applied to Co.", "slab's_band_edges_from_the_vacuum_eV": {"r²SCAN+rVV10": {"highest_filled": -4.19, "lowest_empty": -3.25}, "HSE06-D3(BJ)": {"highest_filled": -5.26, "lowest_empty": -2.65}}}, "SiO₂": {"is": "amorphous SiO₂ with 4.1 OH per nm²", "note": "This is one patch of 1.5 nm² of one glass, whose sites differ from each other and from other patches'. It has strained small rings, and hollows about 5 Å deep.", "slab's_band_edges_from_the_vacuum_eV": {"r²SCAN+rVV10": {"highest_filled": -8.15, "lowest_empty": -1.93}, "HSE06-D3(BJ)": {"highest_filled": -9.09, "lowest_empty": -1.75}}}}, "precursor_on_the_clean_surfaces": {"SiO₂": {"cell": "1.45 nm², 101 atoms before the gas, 1×1 k-points and 540 eV", "whole_molecule": {"held_by": "2 bonds between its Hf and the face's O and 2 hydrogen bonds between its Cl and the face's H", "shortest_distances_Å": {"its Hf to the face's O": 2.32, "its Cl to the face's H": 2.36}, "its_most_stretched_bond": "Hf–Cl, by 6%", "bader_charge_of_the_bound_molecule_e": -0.04, "binding_energy_eV": {"r²SCAN+rVV10": -1.32, "rev-vdW-DF2": -1.03, "optB88-vdW": -1.28, "HSE06-D3(BJ)": -1.36, "ωB97M-V": -1.44, "spread": "0.41 eV (31%)"}, "vibrations": "calculated", "desorption": {"log10_prefactor_per_second_at_250_C": 17.4, "log10_rate_constant_per_second": {"r²SCAN+rVV10": [3.0, 5.7, 7.6], "rev-vdW-DF2": [6.4, 8.5, 9.9], "optB88-vdW": [3.5, 6.2, 8.0], "HSE06-D3(BJ)": [2.5, 5.4, 7.3], "ωB97M-V": [1.6, 4.6, 6.7], "spread": [4.8, 3.9, 3.2]}}}, "fastest_reaction_by_r²SCAN+rVV10_at_250_C": {"equation": "O–H* + HfCl₄ → O–HfCl₃* + HCl", "sort": "exchange of its Cl with the face's O–H", "lengths_at_its_top_Å": {"O–H, parting": 1.39, "H–Cl, forming": 1.43, "Hf–O, forming": 2.1}, "reaction_energy_with_the_by_product_in_the_gas_eV": {"r²SCAN+rVV10": -0.56, "rev-vdW-DF2": -0.43, "optB88-vdW": -0.59, "HSE06-D3(BJ)": -0.66, "ωB97M-V": -0.67, "spread": "0.24 eV (43%)"}, "desorption_barrier_of_the_by_product_eV": {"r²SCAN+rVV10": 0.5, "rev-vdW-DF2": 0.4, "optB88-vdW": 0.49, "HSE06-D3(BJ)": 0.43, "ωB97M-V": 0.49, "spread": "0.10 eV (20%)"}, "vibrations": "calculated", "log10_prefactor_per_second_at_250_C": 12.5}}}, "inhibitor_on_the_clean_surfaces": {"oxidised Co": {"cell": "1.40 nm², 120 atoms before the gas, 1×1 k-points and 540 eV", "whole_molecule": {"held_by": "2 bonds between its O and the face's Co, 2 hydrogen bonds between its H and the face's O and 1 hydrogen bond between its O and the face's H", "shortest_distances_Å": {"its O to the face's Co": 2.18, "its H to the face's O": 1.42, "its O to the face's H": 2.2}, "its_most_stretched_bond": "O–H, by 12%", "bader_charge_of_the_bound_molecule_e": -0.08, "binding_energy_eV": {"r²SCAN+rVV10": -2.22, "rev-vdW-DF2": -1.75, "optB88-vdW": -1.98, "HSE06-D3(BJ)": -2.17, "spread": "0.47 eV (21%)"}, "vibrations": "calculated", "desorption": {"log10_prefactor_per_second_at_250_C": 20.9, "log10_rate_constant_per_second": {"r²SCAN+rVV10": [-5.6, -0.5, 2.9], "rev-vdW-DF2": [0.0, 4.0, 6.7], "optB88-vdW": [-2.8, 1.8, 4.8], "HSE06-D3(BJ)": [-5.0, 0.0, 3.3], "spread": [5.6, 3.8]}}}, "fastest_reaction_by_r²SCAN+rVV10_at_250_C": {"equation": "OH* + BuPO₃H₂ → O₂P(OH)Bu* + H₂O", "doubts": ["Some of these results are doubtful; see the notes after them."], "sort": "condensation of its O–H with the face's O–H group", "reaction_energy_with_the_by_product_in_the_gas_eV": {"r²SCAN+rVV10": -1.37, "rev-vdW-DF2": -1.14, "optB88-vdW": -1.29, "HSE06-D3(BJ)": -1.47, "spread": "0.33 eV (24%)"}, "the_same_with_the_product_settled_to_a_lower_form_which_the_rates_do_not_use_eV": {"r²SCAN+rVV10": -1.55, "rev-vdW-DF2": -1.3, "optB88-vdW": -1.49, "HSE06-D3(BJ)": -1.67, "spread": "0.37 eV (24%)"}, "desorption_barrier_of_the_by_product_eV": {"r²SCAN+rVV10": 1.36, "rev-vdW-DF2": 1.14, "optB88-vdW": 1.19, "HSE06-D3(BJ)": 1.29, "spread": "0.22 eV (16%)"}, "vibrations": "calculated and estimated", "notes_on_the_results": {"doubts": ["No barrier was found on the path to its product, so its rate is an upper limit."]}}, "other_reactions": [{"equation": "BuPO₃H₂ → O₂P(OH)Bu* + H*, by O–H scission", "doubts": ["Some of these results are doubtful; see the notes after them."], "r²SCAN+rVV10": {"reaction_energy_eV": -2.9}, "notes_on_the_results": {"doubts": ["No barrier was found.", "Its reaction energy is that of a lower form of the product, to which no way was calculated."]}}]}, "SiO₂": {"cell": "1.45 nm², 101 atoms before the gas, 1×1 k-points and 540 eV", "whole_molecule": {"held_by": "2 hydrogen bonds between its O and the face's H and 2 hydrogen bonds between its H and the face's O", "shortest_distances_Å": {"its O to the face's H": 1.61, "its H to the face's O": 1.77}, "bader_charge_of_the_bound_molecule_e": 0.02, "binding_energy_eV": {"r²SCAN+rVV10": -1.62, "rev-vdW-DF2": -1.52, "optB88-vdW": -1.73, "HSE06-D3(BJ)": -1.7, "ωB97M-V": -1.57, "spread": "0.21 eV (13%)"}, "vibrations": "calculated", "desorption": {"log10_prefactor_per_second_at_250_C": 20.7, "log10_rate_constant_per_second": {"r²SCAN+rVV10": [2.3, 5.8, 8.2], "rev-vdW-DF2": [3.5, 6.8, 9.0], "optB88-vdW": [1.0, 4.8, 7.3], "HSE06-D3(BJ)": [1.3, 5.0, 7.5], "ωB97M-V": [2.9, 6.3, 8.6], "spread": [2.5, 2.0, 1.7]}}}, "fastest_reaction_by_r²SCAN+rVV10_at_250_C": {"equation": "OH* + BuPO₃H₂ → O₂P(OH)Bu* + H₂O", "sort": "condensation of its O–H with the face's O–H group", "lengths_at_its_top_Å": {"O–H, parting": 1.57, "Si–O, parting": 2.0, "H–O, forming": 1.0, "Si–O, forming": 1.71}, "reaction_energy_with_the_by_product_in_the_gas_eV": {"r²SCAN+rVV10": -0.85, "rev-vdW-DF2": -0.8, "optB88-vdW": -0.96, "HSE06-D3(BJ)": -0.97, "ωB97M-V": -0.88, "spread": "0.17 eV (20%)"}, "the_same_with_the_product_settled_to_a_lower_form_which_the_rates_do_not_use_eV": {"r²SCAN+rVV10": -1.06, "rev-vdW-DF2": -1.01, "optB88-vdW": -1.19, "HSE06-D3(BJ)": -1.18, "ωB97M-V": -1.04, "spread": "0.18 eV (17%)"}, "desorption_barrier_of_the_by_product_eV": {"r²SCAN+rVV10": 0.46, "rev-vdW-DF2": 0.36, "optB88-vdW": 0.41, "HSE06-D3(BJ)": 0.38, "ωB97M-V": 0.41, "spread": "0.10 eV (22%)"}, "vibrations": "calculated", "log10_prefactor_per_second_at_250_C": 12.1}, "other_reactions": [{"equation": "BuPO₃H₂ → O₂P(OH)Bu* + H*, by O–H scission, opening one of the face's Si–O bonds", "doubts": ["Some of these results are doubtful; see the notes after them."], "r²SCAN+rVV10": {"reaction_energy_eV": -1.45}, "notes_on_the_results": {"doubts": ["At 250 °C its product mostly falls back.", "Its top has no imaginary vibration among the atoms that were moved, so it's very flat, or needs more of the face to move.", "Its reaction energy is that of a lower form of the product, to which no way was calculated."]}}]}}, "inhibitor_layers": {"oxidised Co": {"form": "a layer of PC₄H₁₀O₃ and H from BuPO₃H₂, held by O–Co bonds (BuPO₃H₂ → PC₄H₁₀O₃* + H*)", "doubts": ["Some of these results are doubtful; see the notes after them."], "molecules_in_the_cell": 4, "molecules_per_nm2": 2.8, "height_Å": 6.7, "bonds_to_the_face": {"O–Co": {"for_each_molecule": 2.5, "mean_Å": 2.04}}, "hydrogen_bonds": {"the face's O–H to its O": {"for_each_molecule": 3.5, "mean_Å": 1.71}, "its O–H to the face's O": {"for_each_molecule": 0.2, "mean_Å": 1.76}}, "share_of_the_face_hidden_from_above": 0.88, "widest_opening_from_above_Å": 1.6, "widest_opening_with_one_missing_Å": 4.4, "face's_protons_left_in_the_cell": {"O–H": 15}, "energy_of_adding_the_first_eV": {"r²SCAN+rVV10": -3.22, "rev-vdW-DF2": -2.78, "optB88-vdW": -3.01, "HSE06-D3(BJ)": -3.38, "spread": "0.60 eV (19%)"}, "loss_by_heat": {"equation": "C₄H₉O₃P* + H* → C₄H₁₀ + O₃P*", "doubts": ["Some of these results are doubtful; see the notes after them."], "reaction_energy_with_the_by_product_in_the_gas_eV": {"r²SCAN+rVV10": 2.42, "rev-vdW-DF2": 1.68, "optB88-vdW": 1.87, "HSE06-D3(BJ)": 4.14, "spread": "2.46 eV (102%)"}, "vibrations": "calculated", "notes_on_the_results": {"doubts": ["The layer is crowded, in that its weakest molecule gains 0.6 eV less than a lone one in r²SCAN+rVV10. Any one molecule's loss can relieve that, so a fast loss may only thin the layer."]}}, "loss_by_H₂O": {"equation": "C₄H₉O₃P* + H* + H₂O → BuPO₃H₂ + OH*", "doubts": ["Where a top has no imaginary vibration, its softest one is taken as the reaction's.", "Some of these results are doubtful; see the notes after them."], "vibrations": "calculated", "notes_on_the_results": {"doubts": ["Its top has no imaginary vibration among the atoms that were moved, so it's very flat, or needs more of the face to move.", "Its saddle is that of one stage of the reaction, and wasn't joined to the reactants and the product, so a higher one may lie on the way.", "This is of H₂O's binding. The face has rearranged under the bound molecule, in that 2 of its Co–O bonds parted. The binding includes that, and no barrier to it was searched for.", "The layer is crowded, in that its weakest molecule gains 0.6 eV less than a lone one in r²SCAN+rVV10. Any one molecule's loss can relieve that, so a fast loss may only thin the layer."]}}, "notes_on_the_results": {"doubts": ["A proton moved as the first molecule relaxed, so that its energy is that of PC₄H₉O₃, and not quite its equation's.", "The layer with a hole lies 0.5 eV above the best packing of as many molecules, and one of its face's atoms is 1.9 Å from its place on the clean face. So the hole may be more reactive than a site that was never filled."]}}, "SiO₂": {"form": "a layer of PC₄H₁₀O₃ from BuPO₃H₂, held by O–Si bonds, in place of some of the face's OH (BuPO₃H₂ + OH* → PC₄H₁₀O₃* + H₂O)", "molecules_in_the_cell": 5, "molecules_per_nm2": 3.4, "height_Å": 6.0, "bonds_to_the_face": {"O–Si": {"for_each_molecule": 1.0, "mean_Å": 1.62}}, "hydrogen_bonds": {"the face's O–H to its O": {"for_each_molecule": 0.2, "mean_Å": 1.59}, "its O–H to the face's O": {"for_each_molecule": 0.2, "mean_Å": 1.89}}, "share_of_the_face_hidden_from_above": 0.88, "widest_opening_from_above_Å": 2.2, "widest_opening_with_one_missing_Å": 2.9, "face's_protons_left_in_the_cell": {"O–H": 1}, "energy_of_adding_the_first_eV": {"r²SCAN+rVV10": -1.03, "rev-vdW-DF2": -1.0, "optB88-vdW": -1.17, "HSE06-D3(BJ)": -1.16, "ωB97M-V": -1.01, "spread": "0.17 eV (17%)"}, "loss_by_heat": {"equation": "C₄H₁₀O₃P* + H* → BuPO₃H₂", "doubts": ["Some of these results are doubtful; see the notes after them."], "note": "In r²SCAN+rVV10 its top is crossed far faster than this, and the rate is set by the escape of what leaves.", "reaction_energy_with_the_by_product_in_the_gas_eV": {"r²SCAN+rVV10": 3.76, "rev-vdW-DF2": 3.46, "optB88-vdW": 3.73, "HSE06-D3(BJ)": 3.72, "ωB97M-V": 3.72, "spread": "0.30 eV (8%)"}, "vibrations": "calculated", "notes_on_the_results": {"doubts": ["The layer is crowded, in that its weakest molecule gains 0.4 eV less than a lone one in r²SCAN+rVV10. Any one molecule's loss can relieve that, so a fast loss may only thin the layer.", "At the end of the path of C₄H₁₀O₃P* + H* → BuPO₃H₂, what should leave has given a proton away, and is still bonded to the face's Si. So that state isn't the equation's products, and no energy is given for those on the surface."]}}, "loss_by_H₂O": {"equation": "C₄H₁₀O₃P* + H₂O → BuPO₃H₂ + OH*", "doubts": ["Some of these results are doubtful; see the notes after them."], "vibrations": "calculated", "notes_on_the_results": {"doubts": ["One of its bonds parts where no saddle was located, so its saddle is that of another stage.", "The layer is crowded, in that its weakest molecule gains 0.4 eV less than a lone one in r²SCAN+rVV10. Any one molecule's loss can relieve that, so a fast loss may only thin the layer."]}}}}, "precursor_on_a_full_layer": {"oxidised Co": {"cell": "1.40 nm², with 196 atoms in the slab and its layer, 1×1 k-points and a cutoff of 540 eV", "whole_molecule": {"held_by": "bonding of its Hf to an inhibitor's O and hydrogen bonding of its Cl to an inhibitor's H", "shortest_distances_Å": {"its Cl to an inhibitor's H": 2.53, "its Hf to an inhibitor's O": 2.06}, "height_of_its_Hf_above_the_undisturbed_layer's_highest_heavy_atom_Å": -1.5, "bader_charge_of_the_bound_molecule_e": -0.11, "binding_energy_eV": {"r²SCAN+rVV10": -1.48, "rev-vdW-DF2": -1.31, "optB88-vdW": -1.64, "HSE06-D3(BJ)": -1.59, "spread": "0.33 eV (22%)"}, "vibrations": "estimated", "desorption": {"log10_prefactor_per_second_at_250_C": 18.4, "log10_rate_constant_per_second": {"r²SCAN+rVV10": [0.5, 4.0, 6.3], "rev-vdW-DF2": [2.6, 5.6, 7.7], "optB88-vdW": [-1.4, 2.4, 5.0], "HSE06-D3(BJ)": [-0.8, 2.9, 5.3], "spread": [4.0, 3.2, 2.7]}}}, "other_reactions": [{"equation": "O–H* + HfCl₄ → O–HfCl₃* + HCl", "doubts": ["Some of these results are doubtful; see the notes after them."], "r²SCAN+rVV10": {"reaction_energy_with_the_by_product_in_the_gas_eV": -1.17}, "notes_on_the_results": {"doubts": ["Its saddle wasn't followed down to the reactants and the products.", "Other bonds changed too, or an inhibitor was pushed up, and the energies include that."]}}], "notes_on_the_results": {"doubts": ["The whole precursor binds more strongly once it has entered between the inhibitors, which is listed as a reaction."]}}, "SiO₂": {"cell": "1.45 nm², with 181 atoms in the slab and its layer, 1×1 k-points and a cutoff of 540 eV", "doubts": ["Some of these results are doubtful; see the notes after them."], "whole_molecule": {"held_by": "bonding of its Hf to an inhibitor's O and hydrogen bonding of its Cl to an inhibitor's H", "shortest_distances_Å": {"its Cl to an inhibitor's H": 2.11, "its Hf to an inhibitor's O": 2.06}, "height_of_its_Hf_above_the_undisturbed_layer's_highest_heavy_atom_Å": -3.4, "bader_charge_of_the_bound_molecule_e": -0.12, "binding_energy_eV": {"r²SCAN+rVV10": -2.01, "rev-vdW-DF2": -1.62, "optB88-vdW": -1.96, "HSE06-D3(BJ)": -2.02, "ωB97M-V": -2.24, "spread": "0.62 eV (31%)"}, "vibrations": "estimated", "desorption": {"log10_prefactor_per_second_at_250_C": 17.2, "log10_rate_constant_per_second": {"r²SCAN+rVV10": [-6.1, -1.7, 1.4], "rev-vdW-DF2": [-1.5, 2.1], "optB88-vdW": [-5.5, -1.2, 1.8], "HSE06-D3(BJ)": [-6.2, -1.7, 1.3], "ωB97M-V": [-8.8, -3.8, -0.5]}}}, "other_reactions": [{"equation": "O–H* + HfCl₄ → O–HfCl₃* + HCl", "doubts": ["Some of these results are doubtful; see the notes after them."], "r²SCAN+rVV10": {"reaction_energy_with_the_by_product_in_the_gas_eV": -0.07}, "notes_on_the_results": {"doubts": ["Its saddle wasn't followed down to the reactants and the products.", "In DFT its products didn't keep the equation's bonds while they lay together on the surface, so only their energy apart is given.", "Other bonds changed too, or an inhibitor was pushed up, and the energies include that."]}}], "notes_on_the_results": {"doubts": ["A proton of the surface has already moved in the bound state, from which no path was searched, so a barrier from it is an upper limit, and a rate that waits on it a lower one.", "Other bonds changed too, or an inhibitor was pushed up, and the energies include that."]}}}, "precursor_on_a_layer_with_one_molecule_missing": {"oxidised Co": {"cell": "1.40 nm², with 177 atoms in the slab and its layer, 1×1 k-points and a cutoff of 540 eV", "doubts": ["Some of these results are doubtful; see the notes after them."], "whole_molecule": {"held_by": "bonding of its Hf to the face's O, bonding of its Cl to the face's Co and hydrogen bonding of its Cl to an inhibitor's H", "shortest_distances_Å": {"its Cl to the face's Co": 2.27, "its Hf to the face's O": 1.99}, "height_of_its_Hf_above_the_undisturbed_layer's_highest_heavy_atom_Å": -3.1, "bader_charge_of_the_bound_molecule_e": -0.13, "binding_energy_eV": {"r²SCAN+rVV10": -3.08, "rev-vdW-DF2": -2.67, "optB88-vdW": -2.98, "HSE06-D3(BJ)": -3.27, "spread": "0.60 eV (19%)"}, "vibrations": "estimated", "desorption": {"log10_prefactor_per_second_at_250_C": 17.9, "log10_rate_constant_per_second": {"r²SCAN+rVV10": [-18.2, -11.3, -6.6], "rev-vdW-DF2": [-13.2, -7.3, -3.2], "optB88-vdW": [-17.0, -10.3, -5.8], "HSE06-D3(BJ)": [-20.4, -13.1, -8.1], "spread": [7.2, 5.8, 4.9]}}}, "fastest_reaction_by_r²SCAN+rVV10_at_250_C": {"equation": "HfCl₄ → HfCl₃* + Cl*", "doubts": ["Some of these results are doubtful; see the notes after them."], "sort": "scission of its Hf–Cl bond", "vibrations": "from the clean face and estimated", "notes_on_the_results": {"doubts": ["A constrained structure stands in for its transition state, so its rate is rough. By r²SCAN+rVV10 at 250 °C its product mostly falls back, so its rate rests on the assumed further step, and would be higher if that is quicker.", "No top was located before its product, and none is given. A constrained structure beyond that product stands in for one in its rates, which would be about the same without it.", "Other bonds changed too, or an inhibitor was pushed up, and the energies include that."]}}, "notes_on_the_results": {"doubts": ["A proton of the surface has already moved in the bound state, from which no path was searched, so a barrier from it is an upper limit, and a rate that waits on it a lower one.", "Other bonds changed too, or an inhibitor was pushed up, and the energies include that."]}}, "SiO₂": {"cell": "1.45 nm², with 165 atoms in the slab and its layer, 1×1 k-points and a cutoff of 540 eV", "whole_molecule": {"held_by": "bonding of its Hf to an inhibitor's O, hydrogen bonding of its Cl to an inhibitor's H and hydrogen bonding of its Cl to the face's H", "shortest_distances_Å": {"its Cl to an inhibitor's H": 2.13, "its Hf to an inhibitor's O": 2.1}, "height_of_its_Hf_above_the_undisturbed_layer's_highest_heavy_atom_Å": -3.0, "bader_charge_of_the_bound_molecule_e": -0.1, "binding_energy_eV": {"r²SCAN+rVV10": -2.31, "rev-vdW-DF2": -1.99, "optB88-vdW": -2.47, "HSE06-D3(BJ)": -2.4, "ωB97M-V": -2.63, "spread": "0.64 eV (28%)"}, "vibrations": "estimated", "desorption": {"log10_prefactor_per_second_at_250_C": 18.0, "log10_rate_constant_per_second": {"r²SCAN+rVV10": [-9.6, -4.3, -0.8], "rev-vdW-DF2": [-5.8, -1.3, 1.8], "optB88-vdW": [-11.6, -5.9, -2.1], "HSE06-D3(BJ)": [-10.7, -5.2, -1.5], "ωB97M-V": [-13.4, -7.4, -3.3], "spread": [7.6, 6.1, 5.1]}}}, "other_reactions": [{"equation": "O–H* + HfCl₄ → O–HfCl₃* + HCl", "r²SCAN+rVV10": {"reaction_energy_with_the_by_product_in_the_gas_eV": -0.95}}]}}, "comparison": {"about": "These are calculated steps on ideal slabs, and no forecast of whether or where a film grows, even where the methods agree. A rule that we built on such steps called 22 of 50 published cases of selective deposition rightly (44%), where always saying “no selectivity” gets 25. What follows comes from the same states as the rates above. The precursor's uptake is how often an empty site gains it for at least a second. Where the bound molecule stays that long, every collision is assumed to count, less any that a calculated saddle before that state turns back. Otherwise it's the collisions times the chance of its likeliest reaction that leaves its central atom there. It has a range where a product can fall back or carry that atom off, or where the whole molecule, if it ignored its neighbours, would fill most sites but leaves within a second, as the further step that uses that state up takes a second or no time. Where r²SCAN+rVV10 has a by-product leave within that second, its calculated exit is the further step, and gives no range. By our own criterion the inhibitor stays where a lone molecule takes the layer's form within 100 s at 100 Pa, and then can't return to the gas within a second. A form that loses an H to a metal, or an acidic one to a bare metallic nitride's N or a metal's adsorbed O (whose hop to the metal is assumed), stays instead unless it's over 0.2 eV uphill in free energy, with that H adsorbed or gone as H₂ at 0.1 Pa, and always where we lack the H's energy. The layer is then taken to be complete, unless heat removes one of its molecules, or takes one over the top of a scission on a metal (other than a β hydrogen's), within a second, which may only thin it, and the precursor then has no rate. Nor has it where a form that wouldn't last crosses such a top, or loses one of two fragments other than H, sooner than it returns to the gas. Otherwise, where no form stays the surface is taken to be clean, though a few molecules may still break there, and where only another form does, whose layer wasn't calculated, the precursor has no rate. A layer is full by our own cut-off on what a further molecule gains, and a missing molecule's site is as it was before the inhibitor came. Further bonds, cross-links and reactions of a molecule's leftover ligands are left out, and only a few sorts of loss were searched. A form that has given off a by-product is assumed not to return, though on a hydroxylated oxide it might, by taking a neighbouring OH's proton.", "the_inhibitor's_fate": {"oxidised Co": {"r²SCAN+rVV10": ["stays", "stays", "stays, but may thin as its last molecule goes back"], "rev-vdW-DF2": ["stays", "stays, but may thin as its last molecule goes back", "stays, but may thin as its last molecule goes back"], "optB88-vdW": ["stays", "stays, but may thin as its last molecule goes back", "stays, but may thin as its last molecule goes back"], "HSE06-D3(BJ)": ["stays", "stays", "stays, but may thin as its last molecule goes back"]}, "SiO₂": {"r²SCAN+rVV10": ["stays", "stays", "stays"], "rev-vdW-DF2": ["stays", "stays", "stays"], "optB88-vdW": ["stays", "stays", "stays"], "HSE06-D3(BJ)": ["stays", "stays", "stays"], "ωB97M-V": ["stays", "stays", "stays"]}}, "log10_of_the_precursor's_uptake_on_oxidised Co_over_that_on_SiO₂": {"without the inhibitor": {"r²SCAN+rVV10": [0.0, 0.0, 0.0], "rev-vdW-DF2": [0.1, 0.4, 1.0], "optB88-vdW": [0.0, 0.0, 0.1], "HSE06-D3(BJ)": [0.0, 0.0, 0.0], "spread": [0.1, 0.4, 1.0]}}, "at_250_C": {"the inhibitor": "By r²SCAN+rVV10, on oxidised Co the inhibitor stays, and on SiO₂ it stays.", "without the inhibitor": "By r²SCAN+rVV10, on oxidised Co the precursor binds by 3.0 eV and stays, and is assumed to be taken up at every collision, which is an upper limit, as any barrier on its way in is left out. On oxidised Co the face has to rearrange to reach its bound state. On SiO₂ the precursor is taken up by reacting (O–H* + HfCl₄ → O–HfCl₃* + HCl), at about 10^4 s⁻¹. Its calculated uptake is within tenfold on the two by all 4 methods. It's over 1 s⁻¹ on both by all 4 methods."}}, "run_times": {"about": "Measured hours of all the calculations that this pair draws on, most of which other records share. A card is a GPU.", "programs": ["dft", "dft", "PET-MAD-S 1.6.0", "PET-OMat-S 1.0.0", "simple-dftd3 1.7"], "r²SCAN+rVV10": {"core_hours": 2215.72, "card_hours": 2.87}, "rev-vdW-DF2": {"core_hours": 122.63}, "optB88-vdW": {"core_hours": 117.1}, "HSE06-D3(BJ)": {"core_hours": 656.33, "card_hours": 0.43}, "ωB97M-V": {"core_hours": 3.66, "card_hours": 0.49}, "searches, and other runs": {"core_hours": 997.8, "card_hours": 0.41}}}